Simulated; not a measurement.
{"formula": "SrFe(AsO4)2", "space_group": "C2/m", "property": "surface energy and band edges", "of": {"face": "(1 1 1)", "terminations": ["half a plane of O, with As at 0.50 Å, O at 0.61 Å, Sr at 0.84 Å, O at 1.06 Å, As at 1.17 Å, 2 O at 1.71 Å, O at 2.52 Å, Fe at 2.71 Å, O at 2.90 Å, 2 O at 3.72 Å, As at 4.25 Å, O at 4.36 Å, Sr at 4.59 Å, O at 4.81 Å, As at 4.93 Å, 2 O at 5.46 Å and O at 6.28 Å beneath it as cut", "half a plane of O, with O at 0.78 Å, Fe at 0.97 Å, O at 1.16 Å, 2 O at 1.98 Å, As at 2.51 Å, O at 2.62 Å, Sr at 2.85 Å, O at 3.08 Å, As at 3.19 Å, 2 O at 3.72 Å, O at 4.54 Å, Fe at 4.73 Å, O at 4.92 Å, 2 O at 5.73 Å and As at 6.26 Å beneath it as cut"]}, "method": {"name": "r²SCAN+U (U = 2.5 eV on Fe) on a slab", "program": "dft"}, "notes": ["The cut leaves half of one plane on each side, and a face that ends in a whole plane can have very different values.", "The cut breaks 4.7 As–O (1.70 to 1.72 Å), 2.3 Fe–O (2.00 Å) and 2.3 Sr–O (2.62 Å) bonds per nm², besides 4.7 Sr–O (3.16 Å) contacts, for the two new faces together.", "The slab's two sides differ, so its energy and stress are their means, and any pair of numbers is in the order of the terminations.", "In the slab, the orbitals that have a U started from the crystal's own filling. The free atoms were slightly shaken. The outer ions' other fillings weren't searched, and one may lie lower.", "The slab is bare and stoichiometric. A learned potential (PET-OMat) chose its cut and starting positions, from which r²SCAN+U relaxed it, with its middle held.", "The remaining notes are on the crystal's structure and ground state.", "In our tests on oxides, the gap in r²SCAN with a U missed measured ones by 0.5 eV on average, and was about as often too wide as too narrow.", "r²SCAN+U can choose the wrong magnetic order, or give one to a crystal that really has none."], "values": {"mean_surface_energy_J_per_m2": null, "ionisation_energy_eV": null, "electron_affinity_eV": null}, "structure": {"cell": {"a": 7.859, "b": 5.463, "c": 7.475, "beta": 95.24}, "sites": [["Sr", "2a", 0, 0, 0], ["Fe", "2c", 0, 0, 0.5], ["As", "4i", 0.3756, 0, 0.7147], ["O", "4i", 0.2323, 0, 0.5273], ["O", "4i", 0.3059, 0, 0.917], ["O", "8j", 0.0031, 0.2452, 0.3021]], "relaxed_in": "r²SCAN+U (U = 2.5 eV on Fe)", "starting_structure": "a guess, made by putting other elements into a structure that a learned potential had relaxed, and scaling its cell", "slab": {"atoms": 96, "thickness_A": 15.0, "surface_cell": {"a": 9.17, "b": 9.57, "gamma": 104.1}}}, "ground_state": {"method": "r²SCAN+U", "program": "dft", "energy_above_hull_meV_per_atom": 92, "magnetic_order": "antiferromagnetic"}, "notes_on_the_results": {"notes": ["The slab, or the cell that it's set against, may not have kept the crystal's state of spins and orbitals, since the slab has under a quarter of that cell's gap. More than 3.5 Å below the face, neighbouring atoms move 0.5 Å against each other as the slab relaxes, so it may no longer be a piece of this crystal. So its figures are unreliable, and none is given as a value."], "on_the_method": {"known_error": "None applies, since it gives no value."}}, "run_times": {"this_property": ["The learned potential PET-OMat, first guess at the structure, which DFT may not use (24 atoms): 16 s on 4 vCPUs (AMD EPYC).", "The learned potential PET-OMat, screening and relaxations of candidate slabs, 6 runs: from 11 s (at most 96 atoms) to 14 min (at most 96 atoms, 11 faces) on 16 vCPUs (AMD EPYC), summing to 34 min.", "r²SCAN+U single point, 14 runs (spin-polarised): from 32 s (72 atoms, 4 k-points, cell with vacuum) to 71 min (168 atoms, 9 k-points, cell with vacuum) on 16 vCPUs, summing to 3.0 h.", "r²SCAN+U single point, 2 runs (spin-polarised, cell with vacuum): 17 min (144 atoms, 36 k-points) and 1.7 h (168 atoms, 25 k-points) on 32 vCPUs.", "r²SCAN+U relaxation in a fixed cell, 9 runs (spin-polarised): from 87 s (24 atoms, 144 k-points, 7 steps) to 40 min (96 atoms, 9 k-points, cell with vacuum, 29 steps) on 16 vCPUs, summing to 2.3 h.", "r²SCAN+U single point with band energies, 4 runs (spin-polarised): from 21 s (24 atoms, 72 k-points, bands at 1 k-point) to 29 min (168 atoms, 9 k-points, bands at 14 k-points, cell with vacuum) on 16 vCPUs, summing to 36 min.", "HSE06 single point with band energies (24 atoms, 45 k-points, bands at 5 k-points, spin-polarised): 2.7 min on 16 vCPUs (Intel Xeon).", "HSE06 single point, out of memory (120 atoms, 4 k-points, spin-polarised, cell with vacuum): 2.3 min on 16 vCPUs (Intel Xeon).", "HSE06 single point (72 atoms, 4 k-points, spin-polarised, cell with vacuum): 2.2 h on 32 vCPUs (AMD EPYC).", "Together these used 238 vCPU-hours.", "These runs were for 3 cuts of its faces together."]}}